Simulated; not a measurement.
{"formula": "Sb2Se3", "space_group": "Pnma", "property": "point defect", "of": {"defect": "Br on Se's site", "site": ["Se", "4c", 0.2403, 0.25, 0.2336]}, "method": {"name": "r²SCAN+rVV10 supercell at one k-point, searched from several starting structures in PBEsol, corrected for its size, and set against HSE06's band edges", "program": "VASP 6.6.1, with our DFT code for the band edges and the permittivity, and pydefect 0.10.1 for the correction"}, "notes": ["Charges from +1 to −1 were calculated, in a supercell of 60 atoms whose images lie 11.5 Å apart. There, at one mean-value k-point, away from Γ, VASP relaxed 13 defect structures with PBEsol, and then, with r²SCAN+rVV10, the best at each charge that the defect held. A relaxation stops, often at its first step in the second functional, once it is predicted to gain under 4 meV more in the first or 8 meV in the second, and that gain is counted. One that runs out of steps may have up to 50 meV left. The size correction (after Kumagai and Oba) uses a static permittivity of 11.5 to 16.3 by axis. Of three sites it is on the one that is lowest at a charge of +1, by 0.13 and 0.20 eV in PBEsol. Its other charges were started only there, and on another site its levels may differ.", "Br₂ is taken as no richer than at 1000 K and 1 bar, and all else is at 0 K.", "Only the nearest neighbours are listed, so longer bonds may be left out.", "The remaining notes are on the crystal's structure and ground state.", "A crystal with this formula and space group has been made, but this one began from another, predicted structure, and needn't have the same arrangement of atoms.", "Without spin–orbit coupling, a narrow gap in r²SCAN+rVV10 of a compound of Sb, Te, Hg or Tl can be too wide as well as too narrow."], "caution": "Some of these results are doubtful; see the notes after them.", "values": {"host_band_gap_eV": 0.89, "stable_charges": [1, -1], "transition_levels": [{"charges": "+1/-1", "above_valence_band_eV": 0.55, "below_conduction_band_eV": 0.33}], "formation_energy_with_fermi_level_at_valence_band_top_eV": {"+1": 0.27, "-1": 1.38}, "formation_energy_with_fermi_level_in_mid_gap_eV": 0.71, "growth_for_these_energies": {"favours_the_defect": "most", "chemical_potentials_from_elements_at_0_K_eV": {"Br": -1.08, "Se": -0.26}, "in_equilibrium_with": ["the phases into which the crystal would decompose, in its place", "Br₂ gas at 1000 K and 1 bar", "solid SbSe₂ (structure by analogy)", "solid Sb₈Se₉ (structure by analogy)"]}}, "structure": {"cell": {"a": 12.557, "b": 3.818, "c": 12.446}, "sites": [["Sb", "4c", 0.0339, 0.25, 0.2383], ["Sb", "4c", 0.2453, 0.25, 0.442], ["Se", "4c", 0.1109, 0.25, 0.961], ["Se", "4c", 0.2403, 0.25, 0.2336], ["Se", "4c", 0.485, 0.25, 0.8837]], "relaxed_in": "r²SCAN+rVV10", "starting_structure": "a calculated one from the Alexandria database"}, "ground_state": {"method": "r²SCAN+rVV10", "program": "our DFT code", "energy_above_hull_meV_per_atom": 67, "magnetic_order": "none"}, "notes_on_the_results": {"notes": ["The perfect crystal gains by a distortion that a defect or a carrier set off in another calculation, so it is probably unstable at 0 K, and these numbers are for the undistorted form.", "Aligned by the mean electrostatic potential, HSE06's valence-band top lies 0.15 eV below r²SCAN+rVV10's, and its conduction-band bottom 0.17 eV above r²SCAN+rVV10's, whose gap is 0.56 eV with the supercell's settings. These values leave out spin–orbit coupling, which narrows the ground state's gap by 0.07 eV. Unless it is said below, a deep level stays put while those edges move, so its depth changes by that edge's shift.", "The level (+1/−1) takes more than one electron at once (negative U), and there the charge 0 lies 0.13 eV higher with its electron self-trapped (and its self-interaction taken out).", "At a charge of +1, it has 2 Sb at 2.67 to 3.10 Å, where Se had 2 Sb at 2.59 Å. At a charge of −1, it has 3 Sb at 2.86 to 3.33 Å and 1 Se at 3.45 Å, where Se had 2 Sb at 2.59 Å (of which 1 Sb is now 4.05 Å away), and lies 1.2 Å off the site, and one Sb atom has moved 1.3 Å towards the defect's site.", "These energies put the crystal 17 meV per atom above its competing phases of other formulas, which is within the functional's error, so it is taken as level with them, which narrows the chemical potentials' range or fixes them.", "The following capture's numbers are only for information, and aren't settled, since one of its two states is never stable. At a charge of 0 the defect can capture a hole from the valence-band top, which frees 0.68 eV. The atoms then move, by 4.7 amu^½ Å in mass-weighted distance, and give 0.15 eV to phonons, so the emission peaks at 0.53 eV. Of that relaxation, 0.07 eV is the correction for the cell's size, mostly for the ions' polarisation beyond it. The motion and its forces are only those within the cell. They relax too little within the cell for the phonons' energy to be told from noise, but by a classical estimate the band is 0.21 eV wide at half its height at 300 K. As it came, that energy is 18 meV, for a Huang–Rhys factor of 8.2, which is only for information. The two states' parabolas cross 0.48 eV up, which is the classical barrier to capture without light. Any error in HSE06's gap passes into these energies. This capture is at the level (+1/0), 0.68 eV above the valence-band top and 0.21 eV below the conduction-band bottom. That isn't among the levels above, since the state at a charge of 0 misses being stable by 0.13 eV where it comes nearest. In that state the electron traps itself. 30% of its orbital is on one Sb, with 22% on another Sb and 6% on one Se, up to 5.7 Å away. The first Sb's 3 bonds to Se, of 2.60 to 2.88 Å, lengthen by 0.02 Å, and its bond to Br, of 3.10 Å, lengthens by 0.37 Å.", "With the Fermi level at the valence-band top, the formation energy is 0.95 eV at a charge of 0. By these runs that charge is never stable.", "The remaining notes are on the crystal's structure and ground state.", "The crystal lies 67 meV per atom above another structure of this formula, a measured one (COD 1537807) in space group Pnma too but with its atoms arranged differently."], "on_the_method": {"known_error": "Twenty donors' levels were 0.15 eV from measured ones on average, but the seven deeper than 0.1 eV were 0.4 off and the worst 1.4; formation energies were 0.5 eV off for Schottky and Frenkel pairs, nearly all in halides, and a like calculation of neutral oxygen vacancies was 0.8 eV off."}}, "run_times": {"this_property": ["Our DFT code, r²SCAN single point (20 atoms, 20 k-points): 20 s on 4 vCPUs (AMD EPYC).", "Our DFT code, r²SCAN single point (20 atoms, 90 k-points): 13 s on 16 vCPUs (AMD EPYC).", "Our DFT code, r²SCAN single point with band energies (20 atoms, 40 k-points, bands at 74 k-points): 32 s on 16 vCPUs (AMD EPYC).", "Our DFT code, r²SCAN single point with band energies, 2 runs (20 atoms, bands at 4 k-points): 17 s (32 k-points) and 30 s (40 k-points) on 4 vCPUs (AMD EPYC).", "Our DFT code, HSE06 single point with band energies (20 atoms, 32 k-points, bands at 1 k-point): 3.0 min on 32 vCPUs (AMD EPYC).", "Our DFT code, r²SCAN DFPT Γ-point phonons, permittivity and Born charges with their ground state (20 atoms, 90 k-points, further k-points of its own for the field's response): 4.6 min on 16 vCPUs (Intel Xeon).", "pydefect, finite-size charge corrections, 18 runs: 2 to 4 s each on 4 vCPUs (Intel Xeon), summing to 43 s.", "Its runs, timed or not, include those on the perfect crystal, and any on an element, but not those behind its hull of competing phases."]}}